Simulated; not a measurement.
{"material": "amorphous Ga₁O₀.₉₁N₀.₃₉ on GaN", "family": "amorphous insulators on GaN and silicon carbide", "design": {"channel": "GaN", "host": "Ga", "guest": null, "share": 0.2, "nitrogen": 0.3}, "what": "one periodic stack of amorphous Ga₁O₀.₉₁N₀.₃₉ and GaN(0001), with two interfaces", "formula": "Ga180H18N146O60", "method": "Quenched from the melt with the learned potential PET-MAD, and partly relaxed in r²SCAN with the channel's inner planes held. The barriers use this stack's line-up, HSE06 edges for the channel, and dielectric-dependent PBE0 edges for the vibrating glass. The channel is two mirrored halves, whose backs are capped with hydrogen and face each other across a gap.", "check_against_measurements": {"summary": "Barriers for holes were compared with 18 photoemission values from three groups, mostly of simple oxides on GaN. A change of insulator within one group's values was 0.63 eV off, against 1.03 eV for predicting no change, but among the metal oxides alone it was hardly better than predicting no change. Barriers for electrons failed the same check (1.6 eV off, no better than no change), and oxynitrides, the interface's own dipole and the other properties are unchecked.", "properties": {"barrier for holes": {"bar": "missed, with an error in a change of 0.63 eV, where 0.5 was allowed and predicting no change gives 1.03", "least_change_taken_as_resolved": "0.65 eV"}}, "failed": {"barrier for electrons": "an error in a change of 1.63 eV, against a bar of 0.50 and 1.60 for predicting no change"}}, "known_limit": "Against 12 measured cases on GaN and SiC, ten of this method's conduction edges were within about 0.8 eV, as often high as low. MgO's was about 3 eV too low, and that of an oxide of Al and Ti 1.5 eV too high. So a change in the barrier for electrons between insulators was no better than predicting none.", "caveats": ["By our own rule, a cell is partly crystallised if its cations' strongest Bragg peak is over half a perfect crystal's. Glassy ones have 0.15 to 0.4 of it, and some lie between.", "The hybrid's gaps of these glasses can miss those of real films by about 2 eV either way. Silica's is 9.9 eV against a measured 8.9 (Afanas'ev and Stesmans, 2000), and MgO's barriers on GaN are 2.3 eV for holes and 0.1 for electrons, against a measured 1.2 and 2.8 (Supardan and colleagues, 2019)."], "against_photoemission": "This very pair wasn't compared. In the check's Ga₂O₃ on GaN, the insulator's conduction edge over the channel's valence edge is 0.38 eV below one group's measured value, and the barrier for holes is within 0.1 eV of one group's measured value. Nitrogen moves the valence edge, and this design may miss by another amount.", "quench_ps": 13.8, "partly_crystallised": false, "strongest_bragg_peak_of_the_cations": 0.155, "barriers_ev": {"electrons": 0.179, "holes": -0.002}, "r2scan_gap_at_one_k_point_ev": 0.813, "largest_force_left_ev_angstrom": 0.092, "structure_from_learned_potential": {"lattice_angstrom": [[9.567, 5.524, 0.0], [-9.567, 5.524, 0.0], [0.0, 0.0, 47.938]], "sites_fractional": [["Ga", 0.0039, 0.5009, 0.5858], ["Ga", 0.1613, 0.8325, 0.5871], ["Ga", 0.0032, 0.0078, 0.5861], ["Ga", 0.1673, 0.3393, 0.5819], ["Ga", 0.3381, 0.6739, 0.583], ["Ga", 0.3338, 0.1654, 0.5822], ["Ga", 0.4977, 0.5038, 0.5861], ["Ga", 0.6691, 0.8344, 0.586], ["Ga", 0.4991, 0.9955, 0.5847], ["Ga", 0.6617, 0.3336, 0.5847], ["Ga", 0.8306, 0.6632, 0.5812], ["Ga", 0.8294, 0.1722, 0.5871], ["N", 0.1667, 0.6707, 0.5721], ["N", 0.3307, 0.9944, 0.5724], ["N", 0.1675, 0.1701, 0.571], ["N", 0.335, 0.5051, 0.5708], ["N", 0.5059, 0.8359, 0.5708], ["N", 0.4982, 0.3376, 0.5716], ["N", 0.6645, 0.6677, 0.5712], ["N", 0.8348, 0.0063, 0.5734], ["N", 0.6631, 0.1664, 0.572], ["N", 0.8344, 0.4946, 0.5713], ["N", 0.9988, 0.8378, 0.5723], ["N", 0.9964, 0.3328, 0.5718], ["Ga", 0.1661, 0.6673, 0.5313], ["Ga", 0.3329, 0.998, 0.5312], ["Ga", 0.166, 0.1665, 0.5305], ["Ga", 0.3346, 0.5009, 0.5305], ["Ga", 0.5015, 0.8339, 0.5306], ["Ga", 0.5005, 0.335, 0.5309], ["Ga", 0.6654, 0.6669, 0.5308], ["Ga", 0.8335, 0.001, 0.532], ["Ga", 0.6666, 0.1665, 0.5313], ["Ga", 0.8336, 0.4983, 0.5307], ["Ga", 0.0008, 0.8349, 0.5312], ["Ga", 0.9984, 0.333, 0.531], ["N", 0.0, 0.5, 0.5178], ["N", 0.1667, 0.8333, 0.5178], ["N", 0.0, 0.0, 0.5178], ["N", 0.1667, 0.3333, 0.5178], ["N", 0.3333, 0.6667, 0.5178], ["N", 0.3333, 0.1667, 0.5178], ["N", 0.5, 0.5, 0.5178], ["N", 0.6667, 0.8333, 0.5178], ["N", 0.5, 0.0, 0.5178], ["N", 0.6667, 0.3333, 0.5178], ["N", 0.8333, 0.6667, 0.5178], ["N", 0.8333, 0.1667, 0.5178], ["Ga", 0.0, 0.5, 0.4769], ["Ga", 0.1667, 0.8333, 0.4769], ["Ga", 0.0, 0.0, 0.4769], ["Ga", 0.1667, 0.3333, 0.4769], ["Ga", 0.3333, 0.6667, 0.4769], ["Ga", 0.3333, 0.1667, 0.4769], ["Ga", 0.5, 0.5, 0.4769], ["Ga", 0.6667, 0.8333, 0.4769], ["Ga", 0.5, 0.0, 0.4769], ["Ga", 0.6667, 0.3333, 0.4769], ["Ga", 0.8333, 0.6667, 0.4769], ["Ga", 0.8333, 0.1667, 0.4769], ["N", 0.1667, 0.6667, 0.4636], ["N", 0.3333, 1.0, 0.4636], ["N", 0.1667, 0.1667, 0.4636], ["N", 0.3333, 0.5, 0.4636], ["N", 0.5, 0.8333, 0.4636], ["N", 0.5, 0.3333, 0.4636], ["N", 0.6667, 0.6667, 0.4636], ["N", 0.8333, 1.0, 0.4636], ["N", 0.6667, 0.1667, 0.4636], ["N", 0.8333, 0.5, 0.4636], ["N", 0.0, 0.8333, 0.4636], ["N", 1.0, 0.3333, 0.4636], ["Ga", 0.1667, 0.6667, 0.4228], ["Ga", 0.3333, 1.0, 0.4228], ["Ga", 0.1667, 0.1667, 0.4228], ["Ga", 0.3333, 0.5, 0.4228], ["Ga", 0.5, 0.8333, 0.4228], ["Ga", 0.5, 0.3333, 0.4228], ["Ga", 0.6667, 0.6667, 0.4228], ["Ga", 0.8333, 1.0, 0.4228], ["Ga", 0.6667, 0.1667, 0.4228], ["Ga", 0.8333, 0.5, 0.4228], ["Ga", 0.0, 0.8333, 0.4228], ["Ga", 1.0, 0.3333, 0.4228], ["N", 0.0, 0.5, 0.4094], ["N", 0.1667, 0.8333, 0.4094], ["N", 0.0, 0.0, 0.4094], ["N", 0.1667, 0.3333, 0.4094], ["N", 0.3333, 0.6667, 0.4094], ["N", 0.3333, 0.1667, 0.4094], ["N", 0.5, 0.5, 0.4094], ["N", 0.6667, 0.8333, 0.4094], ["N", 0.5, 0.0, 0.4094], ["N", 0.6667, 0.3333, 0.4094], ["N", 0.8333, 0.6667, 0.4094], ["N", 0.8333, 0.1667, 0.4094], ["Ga", 0.0, 0.5, 0.3686], ["Ga", 0.1667, 0.8333, 0.3686], ["Ga", 0.0, 0.0, 0.3686], ["Ga", 0.1667, 0.3333, 0.3686], ["Ga", 0.3333, 0.6667, 0.3686], ["Ga", 0.3333, 0.1667, 0.3686], ["Ga", 0.5, 0.5, 0.3686], ["Ga", 0.6667, 0.8333, 0.3686], ["Ga", 0.5, 0.0, 0.3686], ["Ga", 0.6667, 0.3333, 0.3686], ["Ga", 0.8333, 0.6667, 0.3686], ["Ga", 0.8333, 0.1667, 0.3686], ["N", 0.1667, 0.6667, 0.3552], ["N", 0.3333, 1.0, 0.3552], ["N", 0.1667, 0.1667, 0.3552], ["N", 0.3333, 0.5, 0.3552], ["N", 0.5, 0.8333, 0.3552], ["N", 0.5, 0.3333, 0.3552], ["N", 0.6667, 0.6667, 0.3552], ["N", 0.8333, 1.0, 0.3552], ["N", 0.6667, 0.1667, 0.3552], ["N", 0.8333, 0.5, 0.3552], ["N", 0.0, 0.8333, 0.3552], ["N", 1.0, 0.3333, 0.3552], ["H", 0.3333, 1.0, 0.334], ["H", 0.1667, 0.1667, 0.334], ["H", 0.3333, 0.5, 0.334], ["H", 0.5, 0.8333, 0.334], ["H", 0.6667, 0.6667, 0.334], ["H", 0.6667, 0.1667, 0.334], ["H", 0.8333, 0.5, 0.334], ["H", 0.0, 0.8333, 0.334], ["H", 1.0, 0.3333, 0.334], ["Ga", 0.9977, 0.4957, 0.0012], ["Ga", 0.167, 0.8321, 0.0014], ["Ga", 0.9955, 0.9952, 0.0014], ["Ga", 0.1661, 0.3265, 0.9978], ["Ga", 0.3314, 0.662, 0.998], ["Ga", 0.3322, 0.1631, 0.0018], ["Ga", 0.5004, 0.4936, 0.9985], ["Ga", 0.6622, 0.8307, 0.0004], ["Ga", 0.4957, 0.9973, 0.0008], ["Ga", 0.6701, 0.3338, 0.0012], ["Ga", 0.8366, 0.6682, 0.0], ["Ga", 0.8307, 0.1611, 0.9996], ["N", 0.1672, 0.6635, 0.0133], ["N", 0.3309, 0.9979, 0.0148], ["N", 0.1642, 0.1629, 0.0133], ["N", 0.3332, 0.4955, 0.0116], ["N", 0.4944, 0.8282, 0.0135], ["N", 0.5006, 0.3308, 0.0136], ["N", 0.6652, 0.6627, 0.0119], ["N", 0.8294, 0.9954, 0.014], ["N", 0.6657, 0.1643, 0.013], ["N", 0.8336, 0.501, 0.0143], ["N", 0.0002, 0.8319, 0.0141], ["N", 0.0005, 0.3281, 0.0131], ["Ga", 0.1675, 0.6663, 0.054], ["Ga", 0.3331, 0.9997, 0.0548], ["Ga", 0.1663, 0.1668, 0.0541], ["Ga", 0.3332, 0.4996, 0.0531], ["Ga", 0.4987, 0.8321, 0.054], ["Ga", 0.5004, 0.3336, 0.0543], ["Ga", 0.6663, 0.6659, 0.0535], ["Ga", 0.8326, 0.9996, 0.0544], ["Ga", 0.6668, 0.1663, 0.054], ["Ga", 0.8337, 0.5005, 0.0546], ["Ga", 0.0001, 0.833, 0.0546], ["Ga", 0.0004, 0.3324, 0.0538], ["N", 0.0, 0.5, 0.0675], ["N", 0.1667, 0.8333, 0.0675], ["N", 0.0, 0.0, 0.0675], ["N", 0.1667, 0.3333, 0.0675], ["N", 0.3333, 0.6667, 0.0675], ["N", 0.3333, 0.1667, 0.0675], ["N", 0.5, 0.5, 0.0675], ["N", 0.6667, 0.8333, 0.0675], ["N", 0.5, 0.0, 0.0675], ["N", 0.6667, 0.3333, 0.0675], ["N", 0.8333, 0.6667, 0.0675], ["N", 0.8333, 0.1667, 0.0675], ["Ga", 0.0, 0.5, 0.1084], ["Ga", 0.1667, 0.8333, 0.1084], ["Ga", 0.0, 0.0, 0.1084], ["Ga", 0.1667, 0.3333, 0.1084], ["Ga", 0.3333, 0.6667, 0.1084], ["Ga", 0.3333, 0.1667, 0.1084], ["Ga", 0.5, 0.5, 0.1084], ["Ga", 0.6667, 0.8333, 0.1084], ["Ga", 0.5, 0.0, 0.1084], ["Ga", 0.6667, 0.3333, 0.1084], ["Ga", 0.8333, 0.6667, 0.1084], ["Ga", 0.8333, 0.1667, 0.1084], ["N", 0.1667, 0.6667, 0.1217], ["N", 0.3333, 1.0, 0.1217], ["N", 0.1667, 0.1667, 0.1217], ["N", 0.3333, 0.5, 0.1217], ["N", 0.5, 0.8333, 0.1217], ["N", 0.5, 0.3333, 0.1217], ["N", 0.6667, 0.6667, 0.1217], ["N", 0.8333, 1.0, 0.1217], ["N", 0.6667, 0.1667, 0.1217], ["N", 0.8333, 0.5, 0.1217], ["N", 0.0, 0.8333, 0.1217], ["N", 1.0, 0.3333, 0.1217], ["Ga", 0.1667, 0.6667, 0.1625], ["Ga", 0.3333, 1.0, 0.1625], ["Ga", 0.1667, 0.1667, 0.1625], ["Ga", 0.3333, 0.5, 0.1625], ["Ga", 0.5, 0.8333, 0.1625], ["Ga", 0.5, 0.3333, 0.1625], ["Ga", 0.6667, 0.6667, 0.1625], ["Ga", 0.8333, 1.0, 0.1625], ["Ga", 0.6667, 0.1667, 0.1625], ["Ga", 0.8333, 0.5, 0.1625], ["Ga", 0.0, 0.8333, 0.1625], ["Ga", 1.0, 0.3333, 0.1625], ["N", 0.0, 0.5, 0.1759], ["N", 0.1667, 0.8333, 0.1759], ["N", 0.0, 0.0, 0.1759], ["N", 0.1667, 0.3333, 0.1759], ["N", 0.3333, 0.6667, 0.1759], ["N", 0.3333, 0.1667, 0.1759], ["N", 0.5, 0.5, 0.1759], ["N", 0.6667, 0.8333, 0.1759], ["N", 0.5, 0.0, 0.1759], ["N", 0.6667, 0.3333, 0.1759], ["N", 0.8333, 0.6667, 0.1759], ["N", 0.8333, 0.1667, 0.1759], ["Ga", 0.0, 0.5, 0.2167], ["Ga", 0.1667, 0.8333, 0.2167], ["Ga", 0.0, 0.0, 0.2167], ["Ga", 0.1667, 0.3333, 0.2167], ["Ga", 0.3333, 0.6667, 0.2167], ["Ga", 0.3333, 0.1667, 0.2167], ["Ga", 0.5, 0.5, 0.2167], ["Ga", 0.6667, 0.8333, 0.2167], ["Ga", 0.5, 0.0, 0.2167], ["Ga", 0.6667, 0.3333, 0.2167], ["Ga", 0.8333, 0.6667, 0.2167], ["Ga", 0.8333, 0.1667, 0.2167], ["N", 0.1667, 0.6667, 0.2301], ["N", 0.3333, 1.0, 0.2301], ["N", 0.1667, 0.1667, 0.2301], ["N", 0.3333, 0.5, 0.2301], ["N", 0.5, 0.8333, 0.2301], ["N", 0.5, 0.3333, 0.2301], ["N", 0.6667, 0.6667, 0.2301], ["N", 0.8333, 1.0, 0.2301], ["N", 0.6667, 0.1667, 0.2301], ["N", 0.8333, 0.5, 0.2301], ["N", 0.0, 0.8333, 0.2301], ["N", 1.0, 0.3333, 0.2301], ["H", 0.3333, 1.0, 0.2513], ["H", 0.1667, 0.1667, 0.2513], ["H", 0.3333, 0.5, 0.2513], ["H", 0.5, 0.8333, 0.2513], ["H", 0.6667, 0.6667, 0.2513], ["H", 0.6667, 0.1667, 0.2513], ["H", 0.8333, 0.5, 0.2513], ["H", 0.0, 0.8333, 0.2513], ["H", 1.0, 0.3333, 0.2513], ["O", 0.1818, 0.3616, 0.6207], ["Ga", 0.313, 0.1953, 0.7494], ["Ga", 0.1695, 0.0006, 0.8821], ["O", 0.3843, 0.3137, 0.7776], ["Ga", 0.4204, 0.678, 0.7591], ["O", 0.8321, 0.985, 0.6771], ["N", 0.8096, 0.8197, 0.9153], ["O", 0.1149, 0.3554, 0.7756], ["O", 0.554, 0.622, 0.7487], ["O", 0.4011, 0.4928, 0.9067], ["O", 0.021, 0.3906, 0.9106], ["N", 0.6326, 0.3532, 0.8559], ["N", 0.9072, 0.6455, 0.8253], ["Ga", 0.933, 0.2824, 0.7905], ["Ga", 0.807, 0.6741, 0.7962], ["N", 0.8132, 0.176, 0.6292], ["Ga", 0.9726, 0.8399, 0.9368], ["O", 0.7094, 0.1363, 0.7087], ["Ga", 0.1934, 0.2149, 0.6357], ["Ga", 0.3362, 0.4873, 0.9427], ["Ga", 0.0669, 0.9241, 0.6481], ["O", 0.0237, 0.6531, 0.9186], ["Ga", 0.0494, 0.8234, 0.8382], ["O", 0.1193, 0.0591, 0.754], ["O", 0.7996, 0.9129, 0.726], ["O", 0.5377, 0.1645, 0.6703], ["O", 0.9805, 0.9849, 0.9625], ["N", 0.818, 0.3676, 0.7926], ["Ga", 0.0683, 0.8884, 0.772], ["O", 0.6814, 0.366, 0.9626], ["Ga", 0.2043, 0.5312, 0.6392], ["N", 0.1528, 0.0022, 0.9212], ["N", 0.8351, 0.0614, 0.8624], ["N", 0.681, 0.8353, 0.6266], ["N", 0.5133, 0.8403, 0.683], ["O", 0.4787, 0.1683, 0.9193], ["O", 0.5068, 0.9739, 0.6237], ["Ga", 0.6822, 0.9555, 0.7013], ["Ga", 0.1124, 0.6299, 0.7312], ["Ga", 0.8297, 0.8826, 0.8763], ["Ga", 0.5091, 0.4982, 0.7802], ["Ga", 0.7483, 0.7176, 0.7439], ["O", 0.0406, 0.3965, 0.8222], ["Ga", 0.9087, 0.3605, 0.6493], ["N", 0.0296, 0.5146, 0.6259], ["Ga", 0.6874, 0.5325, 0.8441], ["Ga", 0.7465, 0.3817, 0.8857], ["N", 0.336, 0.2859, 0.6643], ["O", 0.6182, 0.5684, 0.6726], ["N", 0.0078, 0.9509, 0.8583], ["O", 0.6248, 0.9507, 0.9181], ["N", 0.6227, 0.5829, 0.8113], ["Ga", 0.9941, 0.3294, 0.9475], ["Ga", 0.0681, 0.5602, 0.8909], ["Ga", 0.7453, 0.5302, 0.6915], ["Ga", 0.1548, 0.666, 0.947], ["N", 0.3012, 0.5424, 0.671], ["O", 0.6657, 0.0936, 0.8129], ["O", 0.8907, 0.7738, 0.6591], ["O", 0.4671, 0.9853, 0.9631], ["O", 0.8657, 0.6821, 0.9611], ["Ga", 0.9211, 0.4772, 0.8263], ["Ga", 0.2199, 0.4164, 0.8111], ["O", 0.5109, 0.5215, 0.6247], ["O", 0.1714, 0.8321, 0.9624], ["Ga", 0.5653, 0.1866, 0.7156], ["Ga", 0.0332, 0.1328, 0.8479], ["Ga", 0.5748, 0.0787, 0.9055], ["O", 0.9194, 0.4741, 0.8664], ["O", 0.3419, 0.1637, 0.963], ["O", 0.3106, 0.1457, 0.6204], ["N", 0.6714, 0.6783, 0.8659], ["Ga", 0.1108, 0.1377, 0.939], ["Ga", 0.537, 0.6577, 0.8354], ["O", 0.3012, 0.1367, 0.8586], ["O", 0.646, 0.8462, 0.9626], ["O", 0.1493, 0.9379, 0.8069], ["N", 0.8767, 0.8338, 0.7724], ["Ga", 0.6541, 0.951, 0.791], ["O", 0.1989, 0.7441, 0.6983], ["Ga", 0.3172, 0.0011, 0.9406], ["Ga", 0.1746, 0.3802, 0.7391], ["Ga", 0.8484, 0.5204, 0.9447], ["O", 0.6156, 0.2859, 0.6224], ["Ga", 0.9031, 0.8759, 0.6939], ["O", 0.2764, 0.3045, 0.7233], ["O", 0.535, 0.8658, 0.7625], ["Ga", 0.2567, 0.1733, 0.696], ["O", 0.5999, 0.8432, 0.825], ["Ga", 0.6542, 0.0099, 0.8479], ["O", 0.1124, 0.8116, 0.6265], ["Ga", 0.668, 0.6321, 0.9045], ["N", 0.3613, 0.1038, 0.7198], ["O", 0.3566, 0.5009, 0.8416], ["O", 0.178, 0.8442, 0.8665], ["N", 0.2496, 0.6312, 0.8791], ["N", 0.5034, 0.0094, 0.868], ["Ga", 0.9256, 0.2192, 0.8904], ["O", 0.9863, 0.3319, 0.6791], ["O", 0.3505, 0.8759, 0.9173], ["O", 0.6232, 0.2206, 0.7553], ["N", 0.1645, 0.3193, 0.9561], ["O", 0.374, 0.5602, 0.7898], ["Ga", 0.7719, 0.4104, 0.7539], ["O", 0.9415, 0.4571, 0.7324], ["Ga", 0.4835, 0.1655, 0.8513], ["O", 0.112, 0.2867, 0.8726], ["O", 0.9956, 0.2164, 0.7306], ["O", 0.8023, 0.6152, 0.6181], ["Ga", 0.6174, 0.2172, 0.7951], ["O", 0.8473, 0.0871, 0.7807], ["Ga", 0.632, 0.1395, 0.6408], ["O", 0.7552, 0.2317, 0.8997], ["Ga", 0.509, 0.3067, 0.946], ["O", 0.351, 0.6902, 0.6214], ["Ga", 0.3319, 0.827, 0.8789], ["O", 0.8529, 0.4959, 0.666], ["O", 0.7219, 0.494, 0.9135], ["Ga", 0.7881, 0.9735, 0.9379], ["N", 0.0213, 0.0451, 0.627], ["O", 0.6728, 0.3833, 0.7152], ["Ga", 0.8961, 0.2832, 0.7117], ["Ga", 0.84, 0.017, 0.6396], ["O", 0.8327, 0.699, 0.7117], ["O", 0.4828, 0.4614, 0.9588], ["Ga", 0.9545, 0.6348, 0.6395], ["O", 0.9504, 0.112, 0.9181], ["N", 0.9936, 0.4928, 0.9617], ["Ga", 0.9362, 0.0434, 0.7531], ["N", 0.1105, 0.979, 0.6878], ["N", 0.2638, 0.5883, 0.7332], ["Ga", 0.2767, 0.4743, 0.8774], ["Ga", 0.2769, 0.1371, 0.8174], ["Ga", 0.4811, 0.8426, 0.9444], ["O", 0.1275, 0.7999, 0.7455], ["Ga", 0.343, 0.6861, 0.6962], ["Ga", 0.6969, 0.6738, 0.6392], ["N", 0.3277, 0.6562, 0.9559], ["O", 0.8428, 0.1608, 0.9611], ["Ga", 0.2131, 0.9109, 0.7121], ["N", 0.4494, 0.1543, 0.8125], ["Ga", 0.4274, 0.4856, 0.6632], ["Ga", 0.5084, 0.819, 0.6432], ["O", 0.7406, 0.5532, 0.7637], ["O", 0.1591, 0.2149, 0.8179], ["Ga", 0.4615, 0.2413, 0.6459]]}, "structure_after_r2scan": {"lattice_angstrom": [[9.567, 5.524, 0.0], [-9.567, 5.524, 0.0], [0.0, 0.0, 47.938]], "sites_fractional": [["Ga", 0.0035, 0.5009, 0.5862], ["Ga", 0.1607, 0.832, 0.5875], ["Ga", 0.0032, 0.0079, 0.5865], ["Ga", 0.1673, 0.3393, 0.5823], ["Ga", 0.3375, 0.6741, 0.5833], ["Ga", 0.3337, 0.1655, 0.5824], ["Ga", 0.4976, 0.504, 0.5863], ["Ga", 0.6686, 0.8341, 0.5864], ["Ga", 0.4987, 0.9953, 0.5851], ["Ga", 0.6609, 0.3335, 0.585], ["Ga", 0.8298, 0.6628, 0.5814], ["Ga", 0.8289, 0.1722, 0.5875], ["N", 0.1661, 0.6707, 0.5722], ["N", 0.3304, 0.9942, 0.5725], ["N", 0.1674, 0.1703, 0.571], ["N", 0.3346, 0.5054, 0.5709], ["N", 0.5057, 0.836, 0.5709], ["N", 0.498, 0.3377, 0.5716], ["N", 0.6642, 0.6677, 0.5712], ["N", 0.8345, 0.0061, 0.5735], ["N", 0.6627, 0.1663, 0.5721], ["N", 0.8339, 0.4945, 0.5714], ["N", 0.9985, 0.8376, 0.5724], ["N", 0.9962, 0.3327, 0.5719], ["Ga", 0.1662, 0.6674, 0.5314], ["Ga", 0.3328, 0.9979, 0.5313], ["Ga", 0.166, 0.1667, 0.5306], ["Ga", 0.3345, 0.501, 0.5307], ["Ga", 0.5015, 0.8339, 0.5308], ["Ga", 0.5005, 0.335, 0.531], ["Ga", 0.6653, 0.667, 0.5309], ["Ga", 0.8334, 0.0011, 0.5321], ["Ga", 0.6666, 0.1665, 0.5314], ["Ga", 0.8336, 0.4982, 0.5309], ["Ga", 0.0008, 0.835, 0.5314], ["Ga", 0.9983, 0.3329, 0.5312], ["N", 0.0, 0.5, 0.5178], ["N", 0.1667, 0.8333, 0.5178], ["N", 0.0, 0.0, 0.5178], ["N", 0.1667, 0.3333, 0.5178], ["N", 0.3333, 0.6667, 0.5178], ["N", 0.3333, 0.1667, 0.5178], ["N", 0.5, 0.5, 0.5178], ["N", 0.6667, 0.8333, 0.5178], ["N", 0.5, 0.0, 0.5178], ["N", 0.6667, 0.3333, 0.5178], ["N", 0.8333, 0.6667, 0.5178], ["N", 0.8333, 0.1667, 0.5178], ["Ga", 0.0, 0.5, 0.4769], ["Ga", 0.1667, 0.8333, 0.4769], ["Ga", 0.0, 0.0, 0.4769], ["Ga", 0.1667, 0.3333, 0.4769], ["Ga", 0.3333, 0.6667, 0.4769], ["Ga", 0.3333, 0.1667, 0.4769], ["Ga", 0.5, 0.5, 0.4769], ["Ga", 0.6667, 0.8333, 0.4769], ["Ga", 0.5, 0.0, 0.4769], ["Ga", 0.6667, 0.3333, 0.4769], ["Ga", 0.8333, 0.6667, 0.4769], ["Ga", 0.8333, 0.1667, 0.4769], ["N", 0.1667, 0.6667, 0.4636], ["N", 0.3333, 1.0, 0.4636], ["N", 0.1667, 0.1667, 0.4636], ["N", 0.3333, 0.5, 0.4636], ["N", 0.5, 0.8333, 0.4636], ["N", 0.5, 0.3333, 0.4636], ["N", 0.6667, 0.6667, 0.4636], ["N", 0.8333, 1.0, 0.4636], ["N", 0.6667, 0.1667, 0.4636], ["N", 0.8333, 0.5, 0.4636], ["N", 0.0, 0.8333, 0.4636], ["N", 1.0, 0.3333, 0.4636], ["Ga", 0.1667, 0.6667, 0.4228], ["Ga", 0.3333, 1.0, 0.4228], ["Ga", 0.1667, 0.1667, 0.4228], ["Ga", 0.3333, 0.5, 0.4228], ["Ga", 0.5, 0.8333, 0.4228], ["Ga", 0.5, 0.3333, 0.4228], ["Ga", 0.6667, 0.6667, 0.4228], ["Ga", 0.8333, 1.0, 0.4228], ["Ga", 0.6667, 0.1667, 0.4228], ["Ga", 0.8333, 0.5, 0.4228], ["Ga", 0.0, 0.8333, 0.4228], ["Ga", 1.0, 0.3333, 0.4228], ["N", 0.0, 0.5, 0.4094], ["N", 0.1667, 0.8333, 0.4094], ["N", 0.0, 0.0, 0.4094], ["N", 0.1667, 0.3333, 0.4094], ["N", 0.3333, 0.6667, 0.4094], ["N", 0.3333, 0.1667, 0.4094], ["N", 0.5, 0.5, 0.4094], ["N", 0.6667, 0.8333, 0.4094], ["N", 0.5, 0.0, 0.4094], ["N", 0.6667, 0.3333, 0.4094], ["N", 0.8333, 0.6667, 0.4094], ["N", 0.8333, 0.1667, 0.4094], ["Ga", 0.0, 0.5, 0.3686], ["Ga", 0.1667, 0.8333, 0.3686], ["Ga", 0.0, 0.0, 0.3686], ["Ga", 0.1667, 0.3333, 0.3686], ["Ga", 0.3333, 0.6667, 0.3686], ["Ga", 0.3333, 0.1667, 0.3686], ["Ga", 0.5, 0.5, 0.3686], ["Ga", 0.6667, 0.8333, 0.3686], ["Ga", 0.5, 0.0, 0.3686], ["Ga", 0.6667, 0.3333, 0.3686], ["Ga", 0.8333, 0.6667, 0.3686], ["Ga", 0.8333, 0.1667, 0.3686], ["N", 0.1667, 0.6667, 0.3552], ["N", 0.3333, 1.0, 0.3552], ["N", 0.1667, 0.1667, 0.3552], ["N", 0.3333, 0.5, 0.3552], ["N", 0.5, 0.8333, 0.3552], ["N", 0.5, 0.3333, 0.3552], ["N", 0.6667, 0.6667, 0.3552], ["N", 0.8333, 1.0, 0.3552], ["N", 0.6667, 0.1667, 0.3552], ["N", 0.8333, 0.5, 0.3552], ["N", 0.0, 0.8333, 0.3552], ["N", 1.0, 0.3333, 0.3552], ["H", 0.3333, 1.0, 0.334], ["H", 0.1667, 0.1667, 0.334], ["H", 0.3333, 0.5, 0.334], ["H", 0.5, 0.8333, 0.334], ["H", 0.6667, 0.6667, 0.334], ["H", 0.6667, 0.1667, 0.334], ["H", 0.8333, 0.5, 0.334], ["H", 0.0, 0.8333, 0.334], ["H", 1.0, 0.3333, 0.334], ["Ga", 0.001, 0.4987, 0.0008], ["Ga", 0.1684, 0.8329, 0.0017], ["Ga", 0.9966, 0.9961, 0.0011], ["Ga", 0.1685, 0.3281, 0.9975], ["Ga", 0.3335, 0.6631, 0.9982], ["Ga", 0.3349, 0.1643, 0.0017], ["Ga", 0.5025, 0.4943, 0.9987], ["Ga", 0.6646, 0.8332, 0.0007], ["Ga", 0.4972, 0.9982, 0.0009], ["Ga", 0.6724, 0.335, 0.0013], ["Ga", 0.8385, 0.6692, 0.9999], ["Ga", 0.8332, 0.1638, 0.9994], ["N", 0.1697, 0.6653, 0.0136], ["N", 0.3326, 0.999, 0.0149], ["N", 0.1661, 0.164, 0.013], ["N", 0.3352, 0.4962, 0.0118], ["N", 0.4963, 0.8295, 0.0137], ["N", 0.5028, 0.3319, 0.0139], ["N", 0.6672, 0.6643, 0.0119], ["N", 0.8318, 0.998, 0.014], ["N", 0.6674, 0.1653, 0.0132], ["N", 0.8363, 0.5026, 0.0142], ["N", 0.0014, 0.8333, 0.0142], ["N", 0.0034, 0.3308, 0.013], ["Ga", 0.1677, 0.6664, 0.054], ["Ga", 0.3333, 0.9999, 0.0548], ["Ga", 0.1664, 0.167, 0.0539], ["Ga", 0.3332, 0.4995, 0.0531], ["Ga", 0.4988, 0.8324, 0.054], ["Ga", 0.5006, 0.3337, 0.0543], ["Ga", 0.6666, 0.6661, 0.0534], ["Ga", 0.8329, 0.0001, 0.0543], ["Ga", 0.667, 0.1664, 0.0539], ["Ga", 0.834, 0.5008, 0.0544], ["Ga", 0.0001, 0.8333, 0.0545], ["Ga", 0.0008, 0.3327, 0.0536], ["N", 0.0, 0.5, 0.0675], ["N", 0.1667, 0.8333, 0.0675], ["N", 0.0, 0.0, 0.0675], ["N", 0.1667, 0.3333, 0.0675], ["N", 0.3333, 0.6667, 0.0675], ["N", 0.3333, 0.1667, 0.0675], ["N", 0.5, 0.5, 0.0675], ["N", 0.6667, 0.8333, 0.0675], ["N", 0.5, 0.0, 0.0675], ["N", 0.6667, 0.3333, 0.0675], ["N", 0.8333, 0.6667, 0.0675], ["N", 0.8333, 0.1667, 0.0675], ["Ga", 0.0, 0.5, 0.1084], ["Ga", 0.1667, 0.8333, 0.1084], ["Ga", 0.0, 0.0, 0.1084], ["Ga", 0.1667, 0.3333, 0.1084], ["Ga", 0.3333, 0.6667, 0.1084], ["Ga", 0.3333, 0.1667, 0.1084], ["Ga", 0.5, 0.5, 0.1084], ["Ga", 0.6667, 0.8333, 0.1084], ["Ga", 0.5, 0.0, 0.1084], ["Ga", 0.6667, 0.3333, 0.1084], ["Ga", 0.8333, 0.6667, 0.1084], ["Ga", 0.8333, 0.1667, 0.1084], ["N", 0.1667, 0.6667, 0.1217], ["N", 0.3333, 1.0, 0.1217], ["N", 0.1667, 0.1667, 0.1217], ["N", 0.3333, 0.5, 0.1217], ["N", 0.5, 0.8333, 0.1217], ["N", 0.5, 0.3333, 0.1217], ["N", 0.6667, 0.6667, 0.1217], ["N", 0.8333, 1.0, 0.1217], ["N", 0.6667, 0.1667, 0.1217], ["N", 0.8333, 0.5, 0.1217], ["N", 0.0, 0.8333, 0.1217], ["N", 1.0, 0.3333, 0.1217], ["Ga", 0.1667, 0.6667, 0.1625], ["Ga", 0.3333, 1.0, 0.1625], ["Ga", 0.1667, 0.1667, 0.1625], ["Ga", 0.3333, 0.5, 0.1625], ["Ga", 0.5, 0.8333, 0.1625], ["Ga", 0.5, 0.3333, 0.1625], ["Ga", 0.6667, 0.6667, 0.1625], ["Ga", 0.8333, 1.0, 0.1625], ["Ga", 0.6667, 0.1667, 0.1625], ["Ga", 0.8333, 0.5, 0.1625], ["Ga", 0.0, 0.8333, 0.1625], ["Ga", 1.0, 0.3333, 0.1625], ["N", 0.0, 0.5, 0.1759], ["N", 0.1667, 0.8333, 0.1759], ["N", 0.0, 0.0, 0.1759], ["N", 0.1667, 0.3333, 0.1759], ["N", 0.3333, 0.6667, 0.1759], ["N", 0.3333, 0.1667, 0.1759], ["N", 0.5, 0.5, 0.1759], ["N", 0.6667, 0.8333, 0.1759], ["N", 0.5, 0.0, 0.1759], ["N", 0.6667, 0.3333, 0.1759], ["N", 0.8333, 0.6667, 0.1759], ["N", 0.8333, 0.1667, 0.1759], ["Ga", 0.0, 0.5, 0.2167], ["Ga", 0.1667, 0.8333, 0.2167], ["Ga", 0.0, 0.0, 0.2167], ["Ga", 0.1667, 0.3333, 0.2167], ["Ga", 0.3333, 0.6667, 0.2167], ["Ga", 0.3333, 0.1667, 0.2167], ["Ga", 0.5, 0.5, 0.2167], ["Ga", 0.6667, 0.8333, 0.2167], ["Ga", 0.5, 0.0, 0.2167], ["Ga", 0.6667, 0.3333, 0.2167], ["Ga", 0.8333, 0.6667, 0.2167], ["Ga", 0.8333, 0.1667, 0.2167], ["N", 0.1667, 0.6667, 0.2301], ["N", 0.3333, 1.0, 0.2301], ["N", 0.1667, 0.1667, 0.2301], ["N", 0.3333, 0.5, 0.2301], ["N", 0.5, 0.8333, 0.2301], ["N", 0.5, 0.3333, 0.2301], ["N", 0.6667, 0.6667, 0.2301], ["N", 0.8333, 1.0, 0.2301], ["N", 0.6667, 0.1667, 0.2301], ["N", 0.8333, 0.5, 0.2301], ["N", 0.0, 0.8333, 0.2301], ["N", 1.0, 0.3333, 0.2301], ["H", 0.3333, 1.0, 0.2513], ["H", 0.1667, 0.1667, 0.2513], ["H", 0.3333, 0.5, 0.2513], ["H", 0.5, 0.8333, 0.2513], ["H", 0.6667, 0.6667, 0.2513], ["H", 0.6667, 0.1667, 0.2513], ["H", 0.8333, 0.5, 0.2513], ["H", 0.0, 0.8333, 0.2513], ["H", 1.0, 0.3333, 0.2513], ["O", 0.1812, 0.361, 0.621], ["Ga", 0.3097, 0.19, 0.7498], ["Ga", 0.1686, 0.995, 0.8825], ["O", 0.385, 0.306, 0.7782], ["Ga", 0.4214, 0.6723, 0.759], ["O", 0.8331, 0.9845, 0.6771], ["N", 0.7997, 0.812, 0.9154], ["O", 0.1132, 0.3488, 0.7758], ["O", 0.5538, 0.6148, 0.7487], ["O", 0.4232, 0.5105, 0.907], ["O", 0.0227, 0.3902, 0.9104], ["N", 0.6318, 0.35, 0.8561], ["N", 0.9037, 0.6407, 0.8259], ["Ga", 0.9315, 0.2771, 0.7909], ["Ga", 0.8062, 0.669, 0.7961], ["N", 0.8124, 0.176, 0.6295], ["Ga", 0.9667, 0.8374, 0.9361], ["O", 0.7087, 0.1334, 0.7087], ["Ga", 0.1928, 0.2144, 0.6361], ["Ga", 0.3424, 0.49, 0.943], ["Ga", 0.0663, 0.9235, 0.6484], ["O", 0.0198, 0.6515, 0.918], ["Ga", 0.0475, 0.8192, 0.8386], ["O", 0.1172, 0.0539, 0.7542], ["O", 0.799, 0.909, 0.7259], ["O", 0.5369, 0.1636, 0.6702], ["O", 0.9779, 0.9834, 0.9625], ["N", 0.8163, 0.362, 0.7931], ["Ga", 0.0657, 0.8835, 0.7723], ["O", 0.6853, 0.3668, 0.963], ["Ga", 0.2027, 0.5301, 0.6394], ["N", 0.1507, 0.9998, 0.9216], ["N", 0.8365, 0.06, 0.8629], ["N", 0.6806, 0.8349, 0.6269], ["N", 0.5145, 0.8349, 0.6834], ["O", 0.4789, 0.1626, 0.9196], ["O", 0.5064, 0.9728, 0.6239], ["Ga", 0.6837, 0.9538, 0.7015], ["Ga", 0.1115, 0.6268, 0.7313], ["Ga", 0.8254, 0.8739, 0.8762], ["Ga", 0.5058, 0.4916, 0.7804], ["Ga", 0.7483, 0.7112, 0.7441], ["O", 0.0404, 0.393, 0.8224], ["Ga", 0.9077, 0.3604, 0.6498], ["N", 0.028, 0.5138, 0.6262], ["Ga", 0.6907, 0.5306, 0.8441], ["Ga", 0.7467, 0.3825, 0.8859], ["N", 0.3353, 0.2856, 0.6647], ["O", 0.6175, 0.5672, 0.6727], ["N", 0.0063, 0.9452, 0.8592], ["O", 0.6203, 0.9477, 0.9182], ["N", 0.6218, 0.5771, 0.811], ["Ga", 0.9978, 0.3345, 0.9475], ["Ga", 0.0677, 0.5584, 0.8906], ["Ga", 0.7431, 0.5268, 0.6918], ["Ga", 0.1637, 0.6755, 0.9452], ["N", 0.3015, 0.5431, 0.6709], ["O", 0.6671, 0.09, 0.8134], ["O", 0.8902, 0.7723, 0.6591], ["O", 0.4662, 0.9826, 0.9633], ["O", 0.8672, 0.6821, 0.9613], ["Ga", 0.919, 0.4724, 0.8263], ["Ga", 0.2183, 0.4102, 0.8112], ["O", 0.5106, 0.5232, 0.6247], ["O", 0.1724, 0.833, 0.9632], ["Ga", 0.5642, 0.1841, 0.7165], ["Ga", 0.0337, 0.128, 0.8488], ["Ga", 0.582, 0.0829, 0.9052], ["O", 0.9191, 0.4717, 0.8663], ["O", 0.3499, 0.1647, 0.9633], ["O", 0.3107, 0.1476, 0.6204], ["N", 0.6704, 0.6742, 0.8658], ["Ga", 0.1071, 0.1357, 0.9387], ["Ga", 0.5388, 0.654, 0.8352], ["O", 0.3009, 0.1311, 0.8591], ["O", 0.6474, 0.8495, 0.9632], ["O", 0.1455, 0.933, 0.8072], ["N", 0.8745, 0.8308, 0.7726], ["Ga", 0.6548, 0.9466, 0.7915], ["O", 0.1991, 0.7421, 0.6985], ["Ga", 0.3151, 0.9989, 0.9408], ["Ga", 0.1718, 0.3756, 0.7394], ["Ga", 0.852, 0.5227, 0.9441], ["O", 0.6141, 0.285, 0.6225], ["Ga", 0.9032, 0.8746, 0.6943], ["O", 0.2759, 0.3016, 0.7239], ["O", 0.5374, 0.8593, 0.7628], ["Ga", 0.2578, 0.1721, 0.6965], ["O", 0.5988, 0.8391, 0.8254], ["Ga", 0.6543, 0.006, 0.8483], ["O", 0.1109, 0.811, 0.6265], ["Ga", 0.6449, 0.6209, 0.9045], ["N", 0.3603, 0.101, 0.7201], ["O", 0.3572, 0.4978, 0.8416], ["O", 0.1768, 0.8381, 0.8669], ["N", 0.2513, 0.6278, 0.8802], ["N", 0.5036, 0.0054, 0.869], ["Ga", 0.9271, 0.2178, 0.8905], ["O", 0.9869, 0.3316, 0.6793], ["O", 0.3303, 0.8556, 0.9192], ["O", 0.6226, 0.2163, 0.7555], ["N", 0.1679, 0.3207, 0.9558], ["O", 0.3715, 0.5534, 0.7895], ["Ga", 0.7733, 0.4055, 0.7546], ["O", 0.9416, 0.4522, 0.7326], ["Ga", 0.4833, 0.1611, 0.8516], ["O", 0.1177, 0.2838, 0.8738], ["O", 0.9939, 0.2109, 0.7306], ["O", 0.8011, 0.6146, 0.6182], ["Ga", 0.6143, 0.2099, 0.7954], ["O", 0.8467, 0.0825, 0.781], ["Ga", 0.6308, 0.1386, 0.6409], ["O", 0.7591, 0.2343, 0.9002], ["Ga", 0.5156, 0.3068, 0.9455], ["O", 0.3488, 0.6897, 0.6216], ["Ga", 0.3318, 0.8239, 0.8797], ["O", 0.8501, 0.4933, 0.6661], ["O", 0.7134, 0.4878, 0.9142], ["Ga", 0.7846, 0.9664, 0.9369], ["N", 0.0207, 0.0448, 0.6273], ["O", 0.6708, 0.3801, 0.7153], ["Ga", 0.8958, 0.2791, 0.712], ["Ga", 0.8396, 0.0172, 0.6398], ["O", 0.8336, 0.6963, 0.7115], ["O", 0.4848, 0.46, 0.9593], ["Ga", 0.9522, 0.6334, 0.6398], ["O", 0.9472, 0.1087, 0.9183], ["N", 0.0008, 0.4998, 0.9614], ["Ga", 0.9341, 0.0375, 0.7534], ["N", 0.1103, 0.9776, 0.6879], ["N", 0.2626, 0.5848, 0.7335], ["Ga", 0.2798, 0.4738, 0.8771], ["Ga", 0.2766, 0.1316, 0.8178], ["Ga", 0.4805, 0.8408, 0.9448], ["O", 0.125, 0.7958, 0.7456], ["Ga", 0.3417, 0.6841, 0.6967], ["Ga", 0.6979, 0.6746, 0.6397], ["N", 0.3308, 0.6553, 0.9566], ["O", 0.847, 0.1675, 0.9613], ["Ga", 0.2118, 0.9082, 0.7124], ["N", 0.4468, 0.1435, 0.813], ["Ga", 0.4272, 0.4856, 0.6629], ["Ga", 0.5063, 0.8166, 0.6437], ["O", 0.7476, 0.5518, 0.7635], ["O", 0.1599, 0.2115, 0.8188], ["Ga", 0.4602, 0.2399, 0.6463]]}, "definitions": "The barrier for holes is the channel's valence edge less the insulator's, and that for electrons is the insulator's conduction edge less the channel's. By our own rule, the glass's valence edge passes over one filled level for every 20 anions, which in oxides usually puts it 0.2 to 0.7 eV under the highest, and with nitrogen can put it further. Its conduction edge passes over up to as many empty levels that are spread over fewer than ten atoms.", "run_times": ["r²SCAN and HSE06 on the channel's crystal (4 atoms): 11 s on 16 vCPUs (Intel Xeon).", "melt, quench and vibrations of the glass with PET-MAD, 6 runs (129 atoms): 2,944 to 3,300 s each on 4 vCPUs (AMD EPYC).", "r²SCAN relaxation of the glass in the DFT code, 6 runs (129 atoms): 248 to 1,184 s each on 16 vCPUs (Intel Xeon).", "levels of the glass in the DFT code, once with HSE06 and twice with dielectric-dependent PBE0, 6 runs (129 atoms): 490 to 1,210 s each on 16 vCPUs (AMD EPYC, Intel Xeon).", "melt and quench of the insulator on the channel with PET-MAD, 10 runs (314 atoms): 1,257 to 2,028 s each on 16 vCPUs (AMD EPYC, Intel Xeon).", "r²SCAN relaxation of the stack in the DFT code, 10 runs (404 atoms): 375 to 792 s each on 16 vCPUs (AMD EPYC, Intel Xeon)."]}